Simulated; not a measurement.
{"formula": "Cd4BeS5", "space_group": "I-4", "property": "point defect", "of": {"defect": "interstitial S"}, "method": {"name": "r²SCAN supercell at one k-point, searched from several starting structures in PBEsol, corrected for its size, and set against HSE06's band edges", "program": "VASP 6.6.1, with our DFT code for the band edges and the permittivity, and pydefect 0.10.1 for the correction"}, "notes": ["The remaining notes are on the crystal's structure and ground state.", "The gap in r²SCAN is typically 20 to 30% too narrow, by our tests."], "caution": "Some of these results are doubtful; see the notes after them.", "structure": {"cell": {"a": 8.922, "c": 5.691}, "sites": [["Cd", "8g", 0.1045, 0.2902, 0.4999], ["Be", "2a", 0, 0, 0], ["S", "2c", 0, 0.5, 0.25], ["S", "8g", 0.0837, 0.8217, 0.786]], "relaxed_in": "r²SCAN", "starting_structure": "a calculated one, made by putting other elements into a structure from the Materials Project or the Crystallography Open Database and relaxing it with the learned potential PET-OMat"}, "values": {"host_band_gap_eV": 2.6, "stable_charges": [2, 1, 0], "transition_levels": [{"charges": "+2/+1", "above_valence_band_eV": 0.44, "below_conduction_band_eV": 2.16}, {"charges": "+1/0", "above_valence_band_eV": 0.84, "below_conduction_band_eV": 1.75}], "formation_energy_with_fermi_level_at_valence_band_top_eV": {"+2": 0.6, "+1": 1.04, "0": 1.88, "-2": 7.16}, "formation_energy_with_fermi_level_in_mid_gap_eV": 1.88, "growth_for_these_energies": {"favours_the_defect": "most", "chemical_potentials_from_elements_at_0_K_eV": {"S": 0.0}, "in_equilibrium_with": ["the phases into which the crystal would decompose, in its place", "elemental S"]}, "opposite_growth": {"chemical_potentials_from_elements_at_0_K_eV": {"S": -1.62}, "in_equilibrium_with": ["the phases into which the crystal would decompose, in its place", "elemental Cd", "solid CdS from the Materials Project"], "adds_to_formation_energy_eV": 1.62}, "unpaired_electrons": {"+2": 0, "+1": 1, "0": 0}, "capture_of_a_carrier": {"charge_before": 1, "captures": "electron", "zero_phonon_line_eV": 1.75, "relaxation_energy_eV": 0.51, "mean_phonon_energy_meV": null, "huang_rhys_factor": null, "classical_barrier_to_nonradiative_capture_eV": null, "emission_peak_if_radiative_eV": 1.25, "emission_width_at_300_K_eV": 0.42}}, "ground_state": {"method": "r²SCAN", "program": "our DFT code", "energy_above_hull_meV_per_atom": 25, "magnetic_order": "none"}, "notes_on_the_results": {"notes": ["Charges from +2 to −2 were calculated, in a supercell of 50 atoms whose images lie 10.6 Å apart. There, at one mean-value k-point, away from Γ, VASP relaxed 16 defect structures with PBEsol, and then, with r²SCAN, the best at each charge that the defect held. A relaxation stops, often at its first step in the second functional, once it is predicted to gain under 4 meV more in the first or 8 meV in the second, and that gain is counted. One that runs out of steps may have up to 50 meV left. The size correction (after Kumagai and Oba) uses a static permittivity of 9.1.", "Aligned by the mean electrostatic potential, HSE06's valence-band top lies 0.39 eV below r²SCAN's, and its conduction-band bottom 0.17 eV above r²SCAN's, whose gap is 2.04 eV with the supercell's settings. Unless it is said below, a deep level stays put while those edges move, so its depth changes by that edge's shift.", "No negative state was found to be stable in the gap (though the crossing (0/−2) lies only 0.04 eV inside the conduction band).", "At a charge of 0, it has 1 S at 2.08 Å and 1 Cd at 2.44 Å, and one S atom has moved 0.8 Å away from it. At a charge of +1, with one unpaired electron and 66% of the atoms' spin on two S, it has 1 S at 1.97 Å. At a charge of +2, it has 2 S at 2.07 to 2.11 Å, and one Cd atom has moved 1.4 Å away from it.", "At a charge of −2 it or the atoms near it can rearrange, but the best such structure that was found misses being stable by 0.09 eV where it comes nearest: it has 4 Cd at 2.45 Å.", "These energies put the crystal 25 meV per atom above its competing phases of other formulas, which is within the functional's error, so it is taken as level with them, which narrows the chemical potentials' range or fixes them.", "At a charge of +1 the defect can capture an electron from the conduction-band bottom, which frees 1.75 eV. The atoms then rearrange, by 21.9 amu^½ Å in mass-weighted distance, and give 0.51 eV to phonons, so the emission peaks at 1.25 eV. Of that relaxation, 0.14 eV is the correction for the cell's size, mostly for the ions' polarisation beyond it. The motion and its forces are only those within the cell. An atom moves by 1.5 Å or more, so that distance is too long if a like site lies nearer. By the forces that set off that motion, the phonons' mean energy is 40 meV, and so the Huang–Rhys factor is 13. That makes the band 0.33 eV wide at half its height in the cold, and 0.42 eV at 300 K. The two states' parabolas cross 0.77 eV up, which is the classical barrier to capture without light. Any error in HSE06's gap passes into these energies. One pair of parabolas doesn't describe so long a move, so the phonons' energy, the Huang–Rhys factor and the barrier can't be trusted. In our tests in GaN, this method's emission peaks were 0.15 to 0.9 eV too low.", "With the Fermi level at the valence-band top, the formation energy is 4.76 eV at a charge of −1. By these runs that charge is never stable, and in a larger cell the defect may not keep it.", "Each charge's spin was chosen at a k-point that splits degenerate levels, and in PBEsol unless another came close there, so a higher one may be the true one. Only its likeliest places were calculated, so a lower one may have been missed. Only the nearest neighbours are listed, so longer bonds may be left out. HSE06 often makes so wide a gap too narrow, by a few tenths of an eV or, in the widest, by over 2 eV, so levels may lie further from one edge or both than is given, and one just inside the true gap may be missed. The edges' error also passes into the formation energies of charged states, and of those with a shallow or localised carrier."], "on_the_method": {"known_error": "This sort of defect wasn't checked systematically, but donors' levels deeper than 0.1 eV were 0.4 eV from measured ones on average, and anion vacancies' 0.6 eV; formation energies were 0.5 eV off for Schottky and Frenkel pairs, nearly all in halides, and a like calculation of neutral oxygen vacancies was 0.8 eV off."}}, "run_times": {"this_property": ["Our DFT code, r²SCAN single point (10 atoms, 45 k-points): 7 s on 4 vCPUs (Intel Xeon 6975P-C).", "Our DFT code, HSE06 single point (10 atoms, 45 k-points): 35 s on 16 vCPUs (AMD EPYC).", "Our DFT code, r²SCAN single point with band energies (10 atoms, 5×5×5 k-mesh, bands at 4 k-points): 13 s on 4 vCPUs (AMD EPYC).", "Our DFT code, r²SCAN DFPT Γ-point phonons, permittivity and Born charges with their ground state (10 atoms, 81 k-points, further k-points of its own for the field's response): 49 s on 16 vCPUs (AMD EPYC).", "pydefect, finite-size charge corrections, 25 runs: 2 to 4 s each on 4 vCPUs, summing to 73 s.", "Its runs, timed or not, include those on the perfect crystal, and any on an element, but not those behind its hull of competing phases."]}}